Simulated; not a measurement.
{"formula": "Y3Rh7Cu2", "space_group": "R-3m", "property": "electric field gradients and quadrupole couplings", "method": {"name": "r²SCAN", "program": "dft", "known_error": "In our tests on 74 crystals, 83 quadrupole couplings of various elements lay typically 10% from the measured ones, and within 25% four times in five, though small ones can be far off."}, "notes": ["The gradients are for atoms at rest. Vzz is the tensor's principal value of largest size. A coupling is the size of eQVzz/h, for the isotope's tabulated quadrupole moment Q (Stone, IAEA, INDC(NDS)-0833, 2021). A site's number counts its element's sites in the structure's order."], "caution": "Some of these results are doubtful; see the notes after them.", "values": {"sites": {"Y1": {"Vzz_1e21_V_per_m2": 3.8, "asymmetry": 0.0}, "Y2": {"Vzz_1e21_V_per_m2": 0.36, "asymmetry": 0.0}, "Rh1": {"Vzz_1e21_V_per_m2": -2.31, "asymmetry": 0.0}, "Rh2": {"Vzz_1e21_V_per_m2": -4.65, "asymmetry": 0.85}, "Cu": {"Vzz_1e21_V_per_m2": -4.42, "asymmetry": 0.0, "Vzz_axis": "along c", "isotope": "63Cu", "quadrupole_coupling_size_MHz": 23.5, "highest_NQR_line_MHz": 11.8}}}, "structure": {"cell": {"a": 5.255, "c": 25.128}, "sites": [["Y", "3a", 0, 0, 0], ["Y", "6c", 0, 0, 0.1401], ["Rh", "3b", 0, 0, 0.5], ["Rh", "18h", 0.1649, 0.8351, 0.2514], ["Cu", "6c", 0, 0, 0.3339]], "relaxed_in": "r²SCAN", "starting_structure": "a calculated one from the Alexandria database"}, "ground_state": {"method": "r²SCAN", "program": "dft", "energy_above_hull_meV_per_atom": 6, "magnetic_order": "none"}, "notes_on_the_results": {"notes": ["By Löwdin's projections, Cu's d orbitals hold 9.69 electrons, and dxy + dx²−y² − (dxz + dyz)/2 − dz² is +0.06, with z along the axis of Vzz. These counts move charge from anions to cations, so they compare only between sites with like neighbours, and to about 0.03 electron. A positive imbalance makes Vzz more positive, but uneven p orbitals, which aren't counted, often outweigh it.", "At Y1, Y2, Rh1 and Rh2, a coarser mesh of k-points may change the gradient by up to a quarter, or by 0.04 × 10²¹ V/m² where it is small.", "Where the asymmetry is near 1, Vzz's sign and axis say little."]}, "run_times": {"this_property": ["r²SCAN single point with electric field gradients (12 atoms, 864 k-points): 14 s on 16 vCPUs (Intel Xeon).", "r²SCAN single point with electric field gradients (12 atoms, 500 k-points): 38 s on 4 vCPUs (Intel Xeon).", "r²SCAN single point (12 atoms, 500 k-points): 55 s on 4 vCPUs (Intel Xeon).", "Together these used 9.9 vCPU-minutes."]}}